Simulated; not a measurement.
{"formula": "NaMg4Os2H13", "space_group": "P6_3/mmc", "property": "band gap", "method": {"name": "HSE06, without phonons or spin–orbit coupling, but for the values that name the coupling", "program": "dft", "known_error": "In our tests on 13 compounds of Ru, Rh or Os without moments, to which it gave under 2.3 eV, HSE06's gap was always wider than the measured one, by 0.35 eV on average."}, "notes": ["If this gap lies between the filled and the empty d levels of Os, excitations within that shell can absorb light far below it.", "The change that spin–orbit coupling makes to the gap is from HSE06 made self-consistent with it."], "values": {"band_gap_eV": 4.54, "gap_type": "direct", "valence_top_at": "M", "conduction_bottom_at": "M", "least_direct_gap_eV": 4.54, "band_gap_with_spin_orbit_eV": 4.37, "least_direct_gap_with_spin_orbit_eV": 4.37}, "structure": {"cell": {"a": 4.679, "c": 19.351}, "sites": [["Na", "2c", "1/3", "2/3", 0.25], ["Mg", "4e", 0, 0, 0.1445], ["Mg", "4f", "1/3", "2/3", 0.5494], ["Os", "4f", "1/3", "2/3", 0.0991], ["H", "2b", 0, 0, 0.25], ["H", "12k", 0.164, 0.328, 0.0489], ["H", "12k", 0.4984, 0.9968, 0.6512]], "relaxed_in": "r²SCAN", "starting_structure": "a guess, made by putting other elements into another crystal's structure, and relaxing or resizing it with learned potentials"}, "ground_state": {"method": "r²SCAN", "program": "dft", "energy_above_hull_meV_per_atom": 0, "band_gap_eV": 3.68, "band_gap_with_spin_orbit_eV": 3.54, "magnetic_order": "none"}, "run_times": {"this_property": ["HSE06 single point with band energies (40 atoms, 16 k-points, bands at 3 k-points): 18 s on 16 vCPUs (Intel Xeon).", "HSE06 single point (40 atoms, 16 k-points): 5 s on 16 vCPUs (AMD EPYC).", "HSE06+SOC single point (40 atoms, 16 k-points): 76 s on 16 vCPUs (Intel Xeon).", "Together these used 26 vCPU-minutes."]}}